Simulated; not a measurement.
{"formula": "Li5CeTe4", "space_group": "Immm", "property": "refractive index and optical absorption", "method": {"name": "r²SCAN+rVV10 by independent particles, moved to HSE06's gap, without excitons, local fields, phonons or spin–orbit coupling", "program": "dft", "known_error": "We have no test on magnets, and in our tests on 54 other crystals with direct gaps over 1.2 eV, it missed the refractive index measured below the gap by 3% on average."}, "notes": ["Spin–orbit coupling, which is left out, splits a partly filled f shell, and may change the gap and this spectrum markedly.", "The onsets share the error of HSE06's gap. We have no test on such magnets, and in our tests on 44 magnetic insulators of 3d metals HSE06 missed the measured gap by 0.7 eV on average.", "The remaining notes are on the crystal's structure and ground state.", "r²SCAN leaves the 4f electron of trivalent Ce at the Fermi level, which can make an insulator a metal. A partly filled 4f shell has several states in r²SCAN, and a calculation can end in one that is up to 0.1 eV per atom above the lowest.", "r²SCAN+rVV10 can choose the wrong magnetic order, or give one to a crystal that really has none."], "caution": "Some of these results are doubtful; see the notes after them.", "structure": {"cell": {"a": 4.484, "b": 8.185, "c": 14.897}, "sites": [["Li", "2a", 0, 0, 0], ["Li", "8l", 0, 0.2007, 0.3181], ["Ce", "2d", 0.5, 0, 0.5], ["Te", "4h", 0, 0.2698, 0.5], ["Te", "4j", 0.5, 0, 0.2809]], "relaxed_in": "r²SCAN+rVV10", "starting_structure": "a calculated one from the Alexandria database"}, "values": {"refractive_index_at_long_wavelengths": 2.27, "electronic_permittivity": 5.17, "refractive_index_at_589_nm": 2.41, "refractive_index_at_589_nm_by_polarisation": {"along a": 2.45, "along b": 2.47, "along c": 2.32}, "birefringence_at_long_wavelengths": 0.108, "birefringence_at_589_nm": 0.155, "abbe_number": null, "onset_of_direct_absorption_at_1_per_μm_eV": 2.86, "onset_above_band_gap_eV": 0.63, "onset_of_direct_absorption_at_10_per_μm_eV": 3.35, "direct_absorption_at_589_nm_per_μm": 0, "efficiency_of_an_ideal_solar_cell_0.5_μm_thick_by_direct_absorption_percent": 5.4}, "ground_state": {"method": "r²SCAN+rVV10", "program": "dft", "energy_above_hull_meV_per_atom": 49, "magnetic_order": "antiferromagnetic"}, "notes_on_the_results": {"notes": ["Every transition is moved up by 1.19 eV, which makes the least direct gap 2.23 eV, as in HSE06. That is also its band gap.", "The transition across r²SCAN+rVV10's least direct gap is forbidden or nearly so: its Kane energy 2|p|²/m is under 0.01 eV. The first transition at that point whose mean Kane energy is 1 eV or more lies 2.33 eV higher.", "Direct absorption that is under 1 per μm, but can still matter in a thick piece, begins at the least direct gap of 2.23 eV.", "Some polarisation reaches 1 per μm at 2.82 eV, and at 3.00 eV all of them do, a spread of 0.17 eV. By axis, it is first reached at 2.94 eV along a, 2.82 eV along b and 3.00 eV along c.", "Up to 9 eV, the mean ε₂, smoothed by 0.1 eV, has peaks of 1.6 at 3.5 eV, 7.8 at 5.1 eV and 11 at 6.7 eV.", "The mean index rises by 0.1296 from 656 to 486 nm, for an Abbe number of 10.9, which doesn't count, since the crystal absorbs at or near those wavelengths.", "Sunlight (AM1.5G) offers 10.1 mA/cm² above the band gap of 2.23 eV, of which a film 500 nm thick on a mirror, with no reflection at its front, absorbs 3.1. With only the radiative loss of a perfect absorber with that gap, a film's efficiency would be 5.4%. That is as uncertain as the absorption near the edge.", "The shift exceeds the gap that it corrects, so the strength of the absorption near the edge is uncertain. Where that absorption is strong, the index is uncertain too, even at long wavelengths. In a magnet one shift for all transitions is crude, and those within an ion's own shell, which colour many such crystals, are missing. If p, d or f levels of Te form a band edge, spin–orbit coupling mixes them, which can brighten a weak or forbidden transition, though not one that parity forbids, and can shrink the spread between polarisations. r²SCAN+rVV10 misplaces the f levels of Ce, so the transitions from or to them are unreliable.", "The remaining notes are on the crystal's structure and ground state.", "Beside the open 4f shell of trivalent Ce, the gap in r²SCAN+rVV10 usually opens at the 4f levels, and one of this size was typically a third of HSE06's in our tests."]}, "run_times": {"this_property": ["HSE06 single point with band energies (20 atoms, 20 k-points, bands at 5 k-points, spin-polarised): 8.9 min on 32 vCPUs (Intel Xeon).", "r²SCAN+rVV10 single point with independent-particle optics, 2 runs (20 atoms, 96 k-points, spin-polarised): 2.9 min (1 k-point for the optics, 55 empty bands) and 39 min (122 empty bands, k·p interpolation between the k-points) on 16 vCPUs (Intel Xeon).", "Together these used 16 vCPU-hours."]}}